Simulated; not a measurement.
{"formula": "CuSCN", "space_group": "Pbca", "property": "relaxed structure and ground state", "method": {"name": "r²SCAN", "program": "VASP 6.6.1", "in_general": "The crystal is relaxed with density functional theory in VASP, a plane-wave PAW code, using r²SCAN, a meta-GGA functional, with spin. DFT starts from a learned potential's guess (PET-MAD or PET-OMat) where that lies near the starting structure, and from the starting structure too where the guess goes far. A few collinear magnetic orders are tried wherever a moment survives, and the relaxation keeps the starting symmetry unless such an order lowers it. All this is at 0 K, for perfectly ordered crystals, without zero-point energy, spin–orbit coupling, a Hubbard U or long-range dispersion forces. VASP gives the energies, forces and stresses, and our own optimiser moves the atoms and the cell, with the stress corrected for the finite cutoff."}, "structure": {"cell": {"a": 6.573, "b": 10.957, "c": 7.131}, "sites": [["Cu", "8c", 0.1403, 0.1861, 0.1535], ["C", "8c", 0.1381, 0.5754, 0.7958], ["N", "8c", 0.1184, 0.0223, 0.2337], ["S", "8c", 0.1702, 0.7147, 0.8814]], "relaxed_in": "r²SCAN", "starting_structure": "a calculated one from the Materials Project", "before_relaxation": {"space_group": "Pbca", "cell": {"a": 6.659, "b": 11.005, "c": 7.223}, "sites": [["Cu", "8c", 0.1363, 0.1841, 0.1561], ["C", "8c", 0.1397, 0.5782, 0.7954], ["N", "8c", 0.118, 0.0194, 0.2319], ["S", "8c", 0.1738, 0.7165, 0.8825]]}}, "values": {"volume_Å3_per_atom": 16.05, "density_g_per_cm3": 3.15, "formation_energy_eV_per_atom": 0.136, "cohesive_energy_eV_per_atom": 4.67, "band_gap_eV": 2.59, "least_direct_gap_eV": 2.68, "magnetic_order": "none"}, "notes_on_the_results": {"notes": ["Relaxed CuSCN: space group Pbca, 32 atoms in the primitive cell, 16.05 Å³ per atom, 3.15 g/cm³", "Neighbours: Cu has 1 N at 1.89 Å and 3 S (1 at 2.32 and 2 at 2.33 Å) [CuNS₃ tetrahedron, angles 104 to 115°]. C has 1 N at 1.17 Å and 1 S at 1.66 Å (N–C–S 179°). N has 1 C at 1.17 Å and 1 Cu at 1.89 Å (C–N–Cu 168°). S has 1 C at 1.66 Å and 3 Cu (1 at 2.32 and 2 at 2.33 Å). The shortest Cu–Cu distance is 3.56 Å.", "Formation energy: 0.136 eV per atom, from fcc Cu (space group Fm-3m), graphite (space group P6_3/mmc), N₂ molecules and orthorhombic S₈ (space group Fddd).", "Magnetism: no moments survive from a start with parallel spins.", "Band gap (r²SCAN): 2.59 eV, indirect, from Γ to a point near k = (0, 0.5, 0.41). The least direct gap is 2.68 eV, at Γ. Here k is in the reciprocal axes of the conventional cell."]}, "run_times": {"this_calculation": ["The learned potential PET-MAD, first guess at the structure, which DFT may not use (32 atoms): 11 s on 4 vCPUs (Intel Xeon).", "VASP, r²SCAN single point (32 atoms, 12 k-points, spin-polarised, light settings): 12 min on 4 vCPUs (AMD EPYC).", "VASP, r²SCAN single point (32 atoms, 36 k-points): 3.2 min on 16 vCPUs (AMD EPYC).", "The learned potential PET-OMat, finite-difference Hessian to precondition DFT's relaxation (32 atoms): 9 s on 4 vCPUs (Intel Xeon).", "VASP, r²SCAN relaxation (32 atoms, 12 k-points, 7 steps): 13 min on 16 vCPUs (AMD EPYC).", "VASP, r²SCAN single point with band energies (32 atoms, 24 k-points, bands at 74 k-points): 18 min on 16 vCPUs (AMD EPYC).", "Together these used 9.8 vCPU-hours."]}}